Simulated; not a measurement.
{"material": "amorphous SiO₂/largely crystalline HfO₂ with an oxide layer of 75% Sr and 25% Mg", "family": "dipole layers between amorphous silica and largely crystalline hafnia", "design": {"dopant": "Mg", "codopant": "Sr", "share": 75}, "added_cations_1e14_per_cm2": {"Mg": 1.81, "Sr": 5.44}, "method": "Learned potentials made this structure. NEP89 quenched the two films, and PET-MAD relaxed them, and then, with every mass set to 25 u, melted the middle of the stack at 5000 K, held it at 3200 K for 4.5 ps, cooled it to 1400 K in 9 ps and then to 100 K, and relaxed it. r²SCAN at 500 eV (PAW, Γ point, dipole correction) then relaxed it for up to 12 steps, towards 0.12 eV/Å. Atoms tagged 0 stayed where the potentials put them, and those tagged 2 moved as one body. The undoped stacks' and crystalline oxides' values were calculated beforehand in the DFT code, with the same PAW files. A threshold shift is the vacuum step of a blank, which is the same stack with a layer of HfO₂, less this stack's.", "check_against_measurements": "This method missed its check: for six elements, differences between mean shifts were 0.32 V off, where 0.25 was allowed and predicting no change gives 0.44. That supports a large change's direction, and not its size. The other quantities are unchecked. Measured with Sr alone, in other stacks: the most negative of five caps of unknown dose (Kirsch et al., Applied Physics Letters, 2008), whose shifts were 0.25 to 0.6 V in size (Sivasubramani et al., VLSI Symposium 2007).", "limits": "There is no silicon channel, gate metal or fixed charge, and the layer was put at the interface by hand. The potentials have no explicit long-range electrostatics. PET-MAD's energies favour large dipoles more than r²SCAN's do, so it probably exaggerates differences between layers. The slab's free faces can set its gap. The melt's height is fixed by an assumed volume for each oxide, which the added thickness mostly repeats.", "note": "This is one small glass. Its step scatters from glass to glass by 0.6 to 1.2 V, depending on the layer, so only the mean of many is a prediction. A state's shares are as the DFT code divides it among the atoms, and another division would give other shares.", "zero_of_the_shifts": "The blank only adds HfO₂ to HfO₂, which should shift nothing, yet its vacuum step lies 0.26 ± 0.05 V from that of the stack with no layer, for an unknown cause. So the zero of these shifts is unsure by about that much, and those from the blank were mostly more negative than the measured ones.", "threshold_shift_of_all_cells_V": {"mean": -1.016, "standard_error": 0.078, "cells": 127, "mean_from_the_stack_with_no_layer": -0.744}, "r2SCAN": {"vacuum_step_hafnia_less_silica_eV": -0.069, "slab_gap_eV": 3.802, "highest_filled_state_shares": {"O": 0.96, "Si": 0.0, "Hf": 0.04, "Sr": 0.0, "Mg": 0.0}, "lowest_empty_state_shares": {"O": 0.6, "Si": 0.06, "Hf": 0.04, "Sr": 0.26, "Mg": 0.04}, "threshold_shift_V": -1.549, "largest_force_left_eV_per_angstrom": 0.069, "dopants": {"Mg": {"effective_coordination_number": 3.96, "oxygen_bond_angstrom": 1.997, "share_of_its_oxygens_on_Si": 0.5, "share_of_its_oxygens_on_Hf": 0.67}, "Sr": {"effective_coordination_number": 4.79, "oxygen_bond_angstrom": 2.509, "share_of_its_oxygens_on_Si": 0.67, "share_of_its_oxygens_on_Hf": 0.42}}, "Si_O_Si_bridges": 42, "oxygens_on_one_Si": 12, "O_O_bonds": 0}, "structure_from_the_learned_potentials": {"cell_angstrom": [10.5, 10.5, 29.0], "elements": "O O O O Si O Si O O O O O Si O O Si Si Si O Si Si O O O Si O Si O O Si O O O Si O O O O O Si Si O O Si O O O O O Si Si O O O O O O Si Si O Si O O O Si Si O O Si O O Si O O Hf Hf O O O O O O O O O Hf Hf O Hf O Hf Hf Hf Hf O O Hf O Hf O O O O O O O O Hf Hf O Hf Hf Hf O O O Hf O O O O O O Hf O Hf O O O O O O Hf Hf O O O Hf O O O O Hf Hf O Sr O O O Mg Sr Sr Sr Mg Sr O Sr O O O", "tags": "1011000011011110101110010000111011011111000100010111010000001110010100101121121211222112121112222122121112122222112222212112111112122121111222121111111111111111", "positions_angstrom": [[3.993, 8.652, 9.762], [8.443, 6.073, 7.938], [6.04, 4.205, 11.876], [5.116, 9.477, 11.95], [9.724, 2.888, 8.419], [2.887, 0.908, 8.123], [4.263, 3.494, 7.091], [10.034, 6.24, 5.928], [0.756, 8.922, 10.28], [10.392, 1.409, 12.201], [4.219, 4.968, 6.424], [9.953, 6.671, 10.27], [3.358, 1.838, 9.385], [4.653, 6.268, 10.824], [0.446, 7.649, 12.523], [7.697, 0.242, 5.949], [2.007, 3.291, 11.698], [8.454, 5.959, 6.304], [8.04, 0.499, 11.669], [3.742, 4.801, 14.797], [4.662, 5.08, 11.944], [3.634, 6.554, 8.286], [2.22, 6.694, 6.122], [8.412, 3.145, 11.918], [1.938, 1.7, 7.037], [7.77, 4.581, 5.714], [6.352, 8.117, 6.208], [4.83, 7.526, 6.064], [7.829, 5.24, 10.325], [4.949, 9.797, 10.385], [8.061, 5.577, 12.983], [3.028, 2.708, 6.335], [8.886, 8.889, 9.214], [9.085, 5.617, 9.378], [8.655, 2.882, 7.231], [9.301, 1.952, 9.715], [4.565, 5.562, 13.497], [3.537, 3.956, 11.695], [2.189, 2.278, 10.396], [9.018, 1.712, 11.354], [7.491, 9.409, 8.592], [9.236, 10.458, 5.505], [0.541, 7.594, 8.023], [0.709, 1.596, 13.624], [6.641, 9.567, 5.476], [3.904, 3.24, 8.683], [10.012, 4.357, 9.054], [6.486, 9.674, 9.844], [6.643, 8.289, 7.791], [3.606, 7.06, 9.83], [7.657, 4.569, 11.811], [6.2, 8.19, 13.963], [7.672, 0.173, 7.583], [1.181, 0.182, 14.277], [0.144, 10.117, 7.79], [0.609, 8.67, 5.621], [5.844, 3.1, 6.92], [0.024, 8.908, 8.87], [0.727, 7.261, 6.422], [7.322, 1.73, 5.396], [0.741, 7.39, 10.987], [0.84, 4.308, 11.86], [2.17, 6.785, 10.521], [1.306, 0.767, 5.865], [0.179, 10.134, 6.16], [4.864, 9.063, 13.554], [0.671, 2.4, 7.838], [3.418, 8.311, 13.736], [3.73, 6.478, 6.688], [7.495, 7.1, 5.662], [4.418, 0.844, 10.196], [7.357, 3.101, 6.303], [8.718, 5.134, 16.1], [2.477, 1.924, 19.762], [7.558, 7.198, 23.175], [1.203, 3.703, 19.444], [10.412, 3.951, 17.938], [8.705, 1.948, 23.603], [5.163, 1.933, 19.964], [9.032, 3.7, 21.79], [10.484, 1.904, 19.868], [10.39, 9.015, 19.962], [3.455, 5.444, 23.601], [1.058, 3.695, 21.598], [1.018, 8.948, 23.556], [1.211, 0.266, 19.444], [6.669, 0.274, 19.417], [8.707, 8.946, 23.604], [6.51, 3.657, 19.528], [6.306, 3.7, 21.591], [2.847, 7.343, 15.689], [3.855, 1.974, 18.346], [1.29, 7.132, 19.48], [7.558, 3.698, 23.177], [3.461, 8.952, 23.6], [6.265, 8.95, 23.545], [4.897, 8.95, 22.07], [10.42, 5.514, 19.957], [10.149, 8.949, 22.081], [3.46, 1.949, 23.599], [2.639, 0.324, 17.761], [3.777, 3.698, 21.782], [2.255, 5.476, 14.77], [2.64, 7.076, 17.756], [2.372, 8.94, 19.611], [3.781, 7.199, 21.79], [2.456, 5.448, 19.669], [4.897, 1.95, 22.07], [7.56, 0.197, 23.177], [1.016, 1.95, 23.558], [10.148, 1.949, 22.082], [2.31, 3.697, 23.18], [3.908, 8.971, 18.329], [10.427, 7.28, 17.968], [9.03, 7.201, 21.785], [6.26, 5.449, 23.547], [2.31, 7.198, 23.181], [6.307, 7.197, 21.589], [1.059, 7.201, 21.596], [7.863, 7.455, 17.703], [3.78, 0.201, 21.783], [5.184, 5.438, 19.937], [4.0, 8.833, 16.318], [2.315, 0.198, 23.182], [5.25, 3.64, 17.984], [6.594, 7.22, 19.44], [7.63, 2.079, 19.155], [7.883, 10.417, 17.661], [7.656, 5.31, 19.167], [1.013, 5.453, 23.549], [5.206, 8.97, 19.94], [8.703, 5.451, 23.6], [4.894, 5.448, 22.072], [3.953, 5.369, 18.242], [6.264, 1.951, 23.544], [5.186, 0.228, 18.016], [5.156, 7.23, 18.103], [9.243, 5.618, 17.903], [1.208, 8.324, 15.495], [9.033, 0.198, 21.791], [1.059, 0.197, 21.601], [6.308, 0.198, 21.591], [9.156, 8.957, 18.325], [10.144, 5.452, 22.076], [0.086, 10.393, 17.686], [6.276, 9.581, 16.104], [4.175, 3.294, 14.831], [10.435, 2.462, 14.726], [2.729, 3.655, 17.928], [1.462, 8.879, 13.614], [7.883, 8.714, 11.951], [6.746, 5.965, 15.045], [9.303, 2.001, 17.173], [1.436, 10.164, 16.219], [10.378, 4.87, 14.046], [5.006, 10.488, 14.289], [4.707, 1.922, 13.03], [4.363, 5.677, 16.078], [2.125, 2.268, 13.008], [7.718, 8.979, 19.784]]}, "structure_after_r2SCAN": {"cell_angstrom": [10.5, 10.5, 29.0], "elements": "O O O O Si O Si O O O O O Si O O Si Si Si O Si Si O O O Si O Si O O Si O O O Si O O O O O Si Si O O Si O O O O O Si Si O O O O O O Si Si O Si O O O Si Si O O Si O O Si O O Hf Hf O O O O O O O O O Hf Hf O Hf O Hf Hf Hf Hf O O Hf O Hf O O O O O O O O Hf Hf O Hf Hf Hf O O O Hf O O O O O O Hf O Hf O O O O O O Hf Hf O O O Hf O O O O Hf Hf O Sr O O O Mg Sr Sr Sr Mg Sr O Sr O O O", "tags": "1011000011011110101110010000111011011111000100010111010000001110010100101121121211222112121112222122121112122222112222212112111112122121111222121111111111111111", "positions_angstrom": [[4.01, 8.764, 9.633], [8.443, 6.073, 7.938], [6.063, 4.297, 11.79], [5.226, 9.428, 11.834], [9.724, 2.888, 8.419], [2.887, 0.908, 8.123], [4.263, 3.494, 7.091], [10.034, 6.24, 5.928], [0.764, 8.946, 10.275], [10.483, 1.599, 12.105], [4.219, 4.968, 6.424], [10.018, 6.698, 10.248], [3.337, 1.863, 9.381], [4.792, 6.444, 10.722], [0.54, 7.69, 12.534], [7.697, 0.242, 5.949], [2.047, 3.528, 11.572], [8.454, 5.959, 6.304], [8.172, 0.491, 11.708], [3.936, 5.058, 14.721], [4.739, 5.253, 11.833], [3.634, 6.554, 8.286], [2.22, 6.694, 6.122], [8.379, 3.171, 11.866], [1.938, 1.7, 7.037], [7.77, 4.581, 5.714], [6.352, 8.117, 6.208], [4.83, 7.526, 6.064], [7.871, 5.326, 10.334], [4.972, 9.864, 10.329], [8.099, 5.63, 12.981], [3.028, 2.708, 6.335], [8.883, 8.876, 9.205], [9.122, 5.642, 9.376], [8.655, 2.882, 7.231], [9.28, 1.953, 9.688], [4.666, 5.769, 13.358], [3.567, 4.193, 11.516], [2.191, 2.386, 10.368], [9.052, 1.76, 11.334], [7.491, 9.409, 8.592], [9.236, 10.458, 5.505], [0.541, 7.594, 8.023], [0.817, 1.816, 13.5], [6.641, 9.567, 5.476], [3.904, 3.24, 8.683], [10.012, 4.357, 9.054], [6.506, 9.795, 9.794], [6.643, 8.289, 7.791], [3.664, 7.168, 9.781], [7.688, 4.629, 11.808], [6.382, 8.435, 13.902], [7.672, 0.173, 7.583], [1.37, 0.41, 14.088], [0.144, 10.117, 7.79], [0.609, 8.67, 5.621], [5.844, 3.1, 6.92], [0.024, 8.908, 8.87], [0.727, 7.261, 6.422], [7.322, 1.73, 5.396], [0.799, 7.409, 10.99], [0.883, 4.556, 11.694], [2.26, 6.89, 10.523], [1.306, 0.767, 5.865], [0.179, 10.134, 6.16], [5.017, 9.258, 13.473], [0.671, 2.4, 7.838], [3.563, 8.529, 13.608], [3.73, 6.478, 6.688], [7.495, 7.1, 5.662], [4.403, 0.904, 10.215], [7.357, 3.101, 6.303], [9.105, 5.447, 15.98], [3.009, 2.307, 19.512], [8.105, 7.609, 22.932], [1.726, 4.1, 19.211], [10.957, 4.36, 17.691], [9.253, 2.36, 23.36], [5.68, 2.333, 19.699], [9.579, 4.111, 21.547], [11.009, 2.317, 19.621], [10.92, 9.413, 19.718], [4.003, 5.856, 23.358], [1.605, 4.107, 21.354], [1.566, 9.359, 23.313], [1.729, 0.665, 19.205], [7.165, 0.659, 19.159], [9.254, 9.358, 23.36], [7.022, 4.047, 19.292], [6.854, 4.112, 21.348], [3.157, 7.654, 15.559], [4.356, 2.376, 18.084], [1.792, 7.552, 19.266], [8.105, 4.109, 22.934], [4.009, 9.363, 23.357], [6.812, 9.361, 23.302], [5.445, 9.362, 21.827], [10.936, 5.912, 19.714], [10.696, 9.36, 21.838], [4.008, 2.36, 23.356], [3.135, 0.721, 17.488], [4.324, 4.109, 21.539], [2.462, 5.759, 14.75], [3.136, 7.48, 17.609], [2.906, 9.366, 19.366], [4.329, 7.61, 21.547], [2.968, 5.85, 19.487], [5.444, 2.361, 21.827], [8.108, 0.608, 22.934], [1.564, 2.361, 23.315], [10.696, 2.36, 21.839], [2.858, 4.108, 22.937], [4.419, 9.359, 18.063], [10.925, 7.667, 17.762], [9.577, 7.613, 21.542], [6.808, 5.86, 23.304], [2.858, 7.609, 22.938], [6.855, 7.608, 21.346], [1.607, 7.612, 21.353], [8.371, 7.82, 17.491], [4.328, 0.612, 21.54], [5.716, 5.844, 19.706], [4.439, 9.129, 16.046], [2.863, 0.609, 22.939], [5.77, 4.064, 17.73], [7.105, 7.617, 19.195], [8.134, 2.466, 18.92], [8.346, 10.78, 17.4], [8.178, 5.699, 18.986], [1.56, 5.864, 23.306], [5.736, 9.368, 19.656], [9.25, 5.862, 23.357], [5.442, 5.859, 21.829], [4.439, 5.765, 18.074], [6.812, 2.362, 23.301], [5.676, 0.627, 17.734], [5.681, 7.586, 17.822], [9.755, 6.0, 17.735], [1.526, 8.656, 15.429], [9.581, 0.609, 21.548], [1.607, 0.608, 21.358], [6.856, 0.609, 21.348], [9.652, 9.346, 18.093], [10.692, 5.863, 21.833], [0.564, 10.799, 17.481], [6.708, 10.144, 15.754], [4.314, 3.533, 14.777], [10.553, 2.681, 14.601], [3.234, 4.066, 17.717], [1.578, 9.049, 13.514], [7.89, 8.701, 11.88], [7.037, 6.307, 15.165], [9.77, 2.391, 17.021], [1.872, 10.533, 16.018], [10.585, 5.136, 13.978], [5.165, 10.762, 14.02], [4.724, 2.211, 12.904], [4.664, 5.978, 15.9], [2.188, 2.588, 12.927], [8.245, 9.384, 19.556]]}, "run_times": ["melt and quench of 2 cells with the learned potential PET-MAD, 64 runs (160 atoms): 2,063 to 6,401 s each on 4 vCPUs (AMD EPYC, Intel Xeon).", "r²SCAN relaxation, 127 runs (160 atoms): 87 to 799 s each on 16 vCPUs (AMD EPYC, Intel Xeon).", "HSE06 single point, 4 runs (160 atoms): 402 to 529 s each on 16 vCPUs (AMD EPYC)."]}